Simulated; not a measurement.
{"material": "HfO2, as a (011) film at +1% biaxial strain", "series": ["HfO2, in a cell of 32 formula units, as a film at +1% strain: the film's plane changes", "Fluorite oxides, in a cell of 32 formula units, as a (011) film at +1% strain: the host changes", "HfO2, in a cell of 32 formula units, as a (011) film: the strain changes"], "method": "Plane-wave PAW DFT in our DFT code, with static nuclei, in a neutral periodic cell of 32 formula units, Hf32O64. Structures were searched with the learned potential PET-MAD, which also proposed the steps, and relaxed on r²SCAN+rVV10's forces at the k-point (¼, ¼, ¼). Values in r²SCAN, PBEsol and LDA are each relaxed again in that functional, on its own lattice, and HSE06's are single points on the r²SCAN+rVV10 structures. Energies, gaps and charges are taken on four k-points that include Γ, after a search for lower electronic states, which also tries spin in the main method, and in the others if the gap is narrow. A gap is between the last filled and the first empty level there, a defect's included. The smooth cutoff is centred at 570 eV, or 510 eV in HSE06. The film is a bulk cell with no surfaces, whose plane is held at this strain from the same composition's stress-free polar phase (positive is tensile). It can stretch and shear out of that plane. The polar phase's long axis is a, its polar and spacer layers alternate along b, and its polar axis is c. Space groups are those of the pure oxides. Each phase was tested for a plateau by relaxing its atoms further, towards 0.001 eV/Å, and then its cell if they moved, and any fall of over 0.5 meV per formula unit was kept. Coordinations are Hoppe's effective ones, with their weighted bond lengths. Each rival phase is clamped to the same plane, in the lowest of the orientations that fit it best. The polar phase has the film's named orientation, and is listed again in its own lowest one, which is the fair match for its rivals. Lattices are in the first one's axes. For the monoclinic phase, a second search over more orientations found a form that is 3.4 meV per formula unit lower in r²SCAN+rVV10. Each other functional tried both forms, and has its lower one, which is the second search's in LDA. For the other phases the other methods keep the main one's orientations, which needn't be their lowest, as the functionals differ in how far they favour a denser one. A phase that wasn't found may last in an orientation that fits less well. Two cells' levels are lined up by the mean electrostatic potential at their O atoms. There is no vibrational, surface or interface energy.", "known_errors": ["The checks against measurements give mean differences, for r²SCAN+rVV10 unless another method is named. Our marks were set beforehand. A value's is in brackets, and changes between compositions or stresses have to be within 50% of their size, with 80% going the right way.", "The polar phase's lattice constants, against measured ones of HfO2 with Ce, Y or Zr and of ZrO2: 0.6% off on 16 values (mark 1%). This met our marks.", "The HSE06 gap, against a film of Hf0.5Zr0.5O2: 6% too high on 1 value (mark 10%). This met our marks.", "The tetragonal phase's energy over the monoclinic's at 0 K, against the heats of that change in hot HfO2 and ZrO2: 28% too high on 2 values (mark 30%); the change is 98% off. This missed our marks.", "Whether the dopants with which one lab found a high remanent polarisation (Y, La, Sr, Ba, Nd, Sm and Er) favour polar over monoclinic HfO2, at 6.25%, more than those with a low one (Al, Ga, In, Mg, Co and Ni): 42 of 42 pairs go the right way. This met our marks. The order within either group wasn't tested.", "Which way HfO2's phases move with more Y, Sr, Ba, Mg or Ce, against experiment: 5 of 6 go the right way. This met our marks. The wrong one is Mg's.", "Other dopants weren't checked, nor the effects of vacancies or strain.", "VASP's r²SCAN+rVV10 differs by 6% on 23 energies (of 36 meV per formula unit on average).", "In undoped crystals, on 33 energies (of 47 meV per formula unit on average), the differences from the RPA are 6% for r²SCAN+rVV10, 33% for r²SCAN, 13% for PBEsol, 35% for LDA and 50% for HSE06.", "A doped cell's stress-free phases are searched twice, the second time harder. So a lower form may remain.", "Another quasi-random arrangement of the dopants changed 84 energies between phases by 24% on average, and 28 meV per formula unit at most."], "energy_over_the_polar_phase_meV_per_formula_unit": {"monoclinic (P2₁/c)": {"r²SCAN+rVV10": 73.8, "r²SCAN": 61.5, "PBEsol": 61.1, "LDA": 69.2, "HSE06": 65.8, "methods_agree_on_the_sign": "yes"}, "antipolar orthorhombic (Pbca)": {"r²SCAN+rVV10": -14.3, "r²SCAN": -9.3, "PBEsol": -11.9, "LDA": -14.7, "HSE06": -8.2, "methods_agree_on_the_sign": "yes"}, "non-polar orthorhombic (Pbcn)": {"r²SCAN+rVV10": 126.5, "r²SCAN": 83.4, "PBEsol": 121.8, "LDA": 179.3, "HSE06": 72.4, "methods_agree_on_the_sign": "yes"}, "best-oriented polar": {"r²SCAN+rVV10": 0.0, "r²SCAN": 0.0, "PBEsol": 0.0, "LDA": 0.0, "HSE06": 0.0, "methods_agree_on_the_sign": "too close to tell"}}, "lowest_of_these": {"r²SCAN+rVV10": "antipolar", "r²SCAN": "antipolar", "PBEsol": "antipolar", "LDA": "antipolar", "HSE06": "antipolar"}, "changes": {"from": "HfO2, as a (011) film at 0% biaxial strain", "the monoclinic (P2₁/c) phase's energy over that of the polar phase in the film's named orientation, in meV per formula unit": {"r²SCAN+rVV10": 8.7, "r²SCAN": 14.9, "PBEsol": 10.8, "LDA": -0.3, "HSE06": 43.7, "methods_agree_on_the_sign": "too close to tell"}, "the antipolar orthorhombic (Pbca) phase's energy over that of the polar phase in the film's named orientation, in meV per formula unit": {"r²SCAN+rVV10": 5.0, "r²SCAN": 6.0, "PBEsol": 4.4, "LDA": 3.6, "HSE06": 5.7, "methods_agree_on_the_sign": "yes"}, "the best-oriented polar phase's energy over that of the polar phase in the film's named orientation, in meV per formula unit": {"r²SCAN+rVV10": 0.0, "r²SCAN": 0.0, "PBEsol": 0.0, "LDA": 0.0, "HSE06": 0.0, "methods_agree_on_the_sign": "too close to tell"}, "the polar phase's gap, in eV": {"r²SCAN+rVV10": -0.03, "r²SCAN": -0.01, "PBEsol": -0.02, "LDA": -0.03, "HSE06": -0.02, "methods_agree_on_the_sign": "too close to tell"}, "the polar phase's last filled and first empty levels, in eV": {"HSE06": [-0.01, -0.04]}}, "phases": {"polar orthorhombic (Pca2₁)": {"search": "PET-MAD relaxed 1 start, of which 1 kept this phase, and r²SCAN+rVV10 refined 1.", "r²SCAN+rVV10": {"a_b_c_A": [5.283, 5.02, 5.052], "angles_deg": [91.0, 90.0, 90.0], "volume_per_cation_site_A3": 33.49, "by_element": {"Hf": {"coordination": 6.8, "bond_A": 2.137, "bader_charge_e": 2.73}, "O": {"coordination": 3.4, "bond_A": 2.136, "bader_charge_e": -1.37}}, "mean_anion_shifts_from_fluorite_A": {"tetragonal_along_a": 0.359, "polar_along_c": 0.278, "antipolar_along_c": 0.282}, "mean_stress_in_the_plane_GPa": 3.9}, "r²SCAN": {"a_b_c_A": [5.299, 5.032, 5.068], "angles_deg": [91.0, 90.0, 90.0]}, "PBEsol": {"a_b_c_A": [5.281, 5.019, 5.049], "angles_deg": [91.1, 90.0, 90.0]}, "LDA": {"a_b_c_A": [5.234, 4.978, 5.004], "angles_deg": [91.1, 90.0, 90.0]}, "gap_eV": {"r²SCAN+rVV10": 4.95, "r²SCAN": 4.97, "PBEsol": 4.36, "LDA": 4.34, "HSE06": 6.12}}, "monoclinic (P2₁/c)": {"search": "PET-MAD relaxed 18 starts, of which 14 kept this phase, and r²SCAN+rVV10 refined 12.", "r²SCAN+rVV10": {"a_b_c_A": [5.283, 4.903, 4.983], "angles_deg": [93.2, 90.0, 90.0], "volume_per_cation_site_A3": 32.22, "by_element": {"Hf": {"coordination": 6.7, "bond_A": 2.117, "bader_charge_e": 2.72}, "O": {"coordination": 3.3, "bond_A": 2.112, "bader_charge_e": -1.36}}, "mean_stress_in_the_plane_GPa": -7.4}, "r²SCAN": {"a_b_c_A": [5.299, 5.22, 5.001], "angles_deg": [89.6, 94.6, 94.4]}, "PBEsol": {"a_b_c_A": [5.281, 5.218, 4.974], "angles_deg": [89.6, 94.6, 94.4]}, "LDA": {"a_b_c_A": [5.234, 4.864, 4.933], "angles_deg": [93.3, 90.0, 90.0]}, "gap_eV": {"r²SCAN+rVV10": 4.83, "r²SCAN": 4.72, "PBEsol": 4.1, "LDA": 4.2, "HSE06": 5.79}, "last_filled_and_first_empty_levels'_shifts_from_the_polar_phase_eV": {"HSE06": [-0.08, -0.41]}}, "antipolar orthorhombic (Pbca)": {"search": "PET-MAD relaxed 2 starts, of which 2 kept this phase, and r²SCAN+rVV10 refined 2.", "r²SCAN+rVV10": {"a_b_c_A": [5.283, 4.993, 5.057], "angles_deg": [91.3, 90.0, 90.0], "volume_per_cation_site_A3": 33.34, "by_element": {"Hf": {"coordination": 6.9, "bond_A": 2.143, "bader_charge_e": 2.73}, "O": {"coordination": 3.5, "bond_A": 2.141, "bader_charge_e": -1.37}}, "mean_stress_in_the_plane_GPa": 5.3}, "r²SCAN": {"a_b_c_A": [5.299, 5.006, 5.071], "angles_deg": [91.3, 90.0, 90.0]}, "PBEsol": {"a_b_c_A": [5.281, 4.992, 5.055], "angles_deg": [91.3, 90.0, 90.0]}, "LDA": {"a_b_c_A": [5.234, 4.951, 5.011], "angles_deg": [91.3, 90.0, 90.0]}, "gap_eV": {"r²SCAN+rVV10": 4.84, "r²SCAN": 4.82, "PBEsol": 4.24, "LDA": 4.24, "HSE06": 6.0}, "last_filled_and_first_empty_levels'_shifts_from_the_polar_phase_eV": {"HSE06": [-0.1, -0.22]}}, "tetragonal (P4₂/nmc)": {"search": "PET-MAD relaxed 1 start, of which 1 kept this phase, and r²SCAN+rVV10 refined 1.", "not_found": "In r²SCAN+rVV10 it relaxed to a structure nearer to the polar phase. It ended 0.03 Å rms from the pure polar phase, with 0 atoms over 0.7 Å from its sites, and 2% of the way to the Pbcn phase. That end lies at +0.0 meV per formula unit from the polar phase."}, "non-polar orthorhombic (Pbcn)": {"search": "PET-MAD relaxed 6 starts, of which 2 kept this phase, and r²SCAN+rVV10 refined 2.", "r²SCAN+rVV10": {"a_b_c_A": [5.283, 4.862, 5.561], "angles_deg": [86.9, 90.0, 90.0], "volume_per_cation_site_A3": 35.66, "by_element": {"Hf": {"coordination": 5.8, "bond_A": 2.072, "bader_charge_e": 2.74}, "O": {"coordination": 2.9, "bond_A": 2.072, "bader_charge_e": -1.37}}, "mean_stress_in_the_plane_GPa": -5.3}, "r²SCAN": {"a_b_c_A": [5.299, 4.863, 5.593], "angles_deg": [86.8, 90.0, 90.0]}, "PBEsol": {"a_b_c_A": [5.281, 4.865, 5.561], "angles_deg": [86.8, 90.0, 90.0]}, "LDA": {"a_b_c_A": [5.234, 4.851, 5.471], "angles_deg": [87.1, 90.0, 90.0]}, "gap_eV": {"r²SCAN+rVV10": 5.38, "r²SCAN": 5.33, "PBEsol": 4.75, "LDA": 4.84, "HSE06": 6.54}, "last_filled_and_first_empty_levels'_shifts_from_the_polar_phase_eV": {"HSE06": [-0.32, 0.11]}}, "best-oriented polar": {"search": "PET-MAD relaxed 2 starts, of which 2 kept this phase, and r²SCAN+rVV10 refined 2.", "r²SCAN+rVV10": {"a_b_c_A": [5.283, 5.02, 5.052], "angles_deg": [91.0, 90.0, 90.0], "volume_per_cation_site_A3": 33.49, "by_element": {"Hf": {"coordination": 6.8, "bond_A": 2.137, "bader_charge_e": 2.73}, "O": {"coordination": 3.4, "bond_A": 2.136, "bader_charge_e": -1.37}}, "mean_stress_in_the_plane_GPa": 3.9}, "r²SCAN": {"a_b_c_A": [5.299, 5.032, 5.068], "angles_deg": [91.0, 90.0, 90.0]}, "PBEsol": {"a_b_c_A": [5.281, 5.019, 5.049], "angles_deg": [91.1, 90.0, 90.0]}, "LDA": {"a_b_c_A": [5.234, 4.978, 5.004], "angles_deg": [91.1, 90.0, 90.0]}, "gap_eV": {"r²SCAN+rVV10": 4.95, "r²SCAN": 4.97, "PBEsol": 4.36, "LDA": 4.34, "HSE06": 6.12}, "last_filled_and_first_empty_levels'_shifts_from_the_polar_phase_eV": {"HSE06": [0.0, 0.0]}}}, "r²SCAN+rVV10_structure_of_the_polar_phase": {"cell_A": [[10.566, 0.0, 0.0], [0.0, 10.04, -0.084], [0.0, -0.098, 10.104]], "fractional_positions": {"Hf": "0.0168 0.0086 0.9996; 0.0168 0.0086 0.4996; 0.9839 0.2414 0.2504; 0.9839 0.2414 0.7504; 0.0168 0.5086 0.9996; 0.0168 0.5086 0.4996; 0.9839 0.7414 0.2504; 0.9839 0.7414 0.7504; 0.2332 0.0086 0.2496; 0.2332 0.0086 0.7496; 0.2661 0.2414 0.0004; 0.2661 0.2414 0.5004; 0.2332 0.5086 0.2496; 0.2332 0.5086 0.7496; 0.2661 0.7414 0.0004; 0.2661 0.7414 0.5004; 0.5168 0.0086 0.9996; 0.5168 0.0086 0.4996; 0.4839 0.2414 0.2504; 0.4839 0.2414 0.7504; 0.5168 0.5086 0.9996; 0.5168 0.5086 0.4996; 0.4839 0.7414 0.2504; 0.4839 0.7414 0.7504; 0.7332 0.0086 0.2496; 0.7332 0.0086 0.7496; 0.7661 0.2414 0.0004; 0.7661 0.2414 0.5004; 0.7332 0.5086 0.2496; 0.7332 0.5086 0.7496; 0.7661 0.7414 0.0004; 0.7661 0.7414 0.5004", "O": "0.1347 0.1439 0.1249; 0.1153 0.1439 0.3750; 0.1347 0.1439 0.6249; 0.1153 0.1439 0.8750; 0.0661 0.4095 0.1799; 0.1838 0.4094 0.4299; 0.0661 0.4095 0.6799; 0.1838 0.4094 0.9299; 0.1347 0.6439 0.1249; 0.1153 0.6439 0.3750; 0.1347 0.6439 0.6250; 0.1153 0.6439 0.8750; 0.0661 0.9095 0.1799; 0.1839 0.9094 0.4299; 0.0661 0.9095 0.6799; 0.1839 0.9094 0.9299; 0.3842 0.1050 0.1244; 0.3658 0.1050 0.3744; 0.3842 0.1050 0.6244; 0.3658 0.1050 0.8744; 0.3169 0.3394 0.1810; 0.4331 0.3394 0.4309; 0.3169 0.3394 0.6810; 0.4331 0.3395 0.9309; 0.3842 0.6050 0.1244; 0.3658 0.6050 0.3744; 0.3842 0.6050 0.6244; 0.3658 0.6050 0.8744; 0.3169 0.8394 0.1810; 0.4331 0.8395 0.4309; 0.3169 0.8395 0.6810; 0.4331 0.8395 0.9309; 0.6347 0.1439 0.1250; 0.6153 0.1439 0.3750; 0.6347 0.1439 0.6249; 0.6153 0.1439 0.8750; 0.5661 0.4095 0.1799; 0.6838 0.4094 0.4299; 0.5661 0.4095 0.6799; 0.6838 0.4094 0.9299; 0.6347 0.6439 0.1249; 0.6153 0.6439 0.3750; 0.6347 0.6439 0.6249; 0.6153 0.6439 0.8750; 0.5661 0.9095 0.1799; 0.6838 0.9094 0.4299; 0.5661 0.9095 0.6799; 0.6838 0.9094 0.9299; 0.8842 0.1050 0.1244; 0.8658 0.1050 0.3744; 0.8842 0.1050 0.6244; 0.8658 0.1050 0.8744; 0.8169 0.3395 0.1810; 0.9331 0.3395 0.4309; 0.8169 0.3394 0.6810; 0.9331 0.3394 0.9309; 0.8842 0.6050 0.1244; 0.8658 0.6050 0.3744; 0.8842 0.6050 0.6244; 0.8658 0.6050 0.8744; 0.8169 0.8394 0.1810; 0.9331 0.8395 0.4309; 0.8169 0.8394 0.6810; 0.9331 0.8395 0.9309"}}, "run_times": ["one phase's search with PET-MAD, and its r²SCAN+rVV10 relaxations in our DFT code, 5 runs (96 atoms): 79 to 106 s each on 4 vCPUs (AMD EPYC).", "tighter r²SCAN+rVV10 relaxations of the phases in our DFT code, 7 runs (96 atoms): 46 to 200 s each on 8 vCPUs (AMD EPYC, Intel Xeon).", "one phase's r²SCAN+rVV10 relaxations in our DFT code as a clamped film, with starts and steps from PET-MAD, 7 runs (96 atoms): 105 to 1,015 s each on 8 vCPUs (AMD EPYC, Intel Xeon).", "r²SCAN+rVV10 single points in our DFT code, with a search for lower electronic states and Bader charges (96 atoms): 1,808 s on 8 vCPUs (AMD EPYC).", "the phases, bands and saddle relaxed again in r²SCAN, in our DFT code, with steps from PET-MAD, 2 runs (96 atoms): 77 to 1,456 s each on 8 vCPUs (AMD EPYC).", "tighter r²SCAN relaxations of the phases in our DFT code, 2 runs (96 atoms): 98 to 215 s each on 8 vCPUs (AMD EPYC, AMD EPYC 9755).", "r²SCAN single points in our DFT code, with a search for lower electronic states (96 atoms): 577 s on 8 vCPUs (AMD EPYC).", "the phases, bands and saddle relaxed again in PBEsol, in our DFT code, with steps from PET-MAD, 2 runs (96 atoms): 91 to 2,712 s each on 8 vCPUs (Intel Xeon).", "tighter PBEsol relaxations of the phases in our DFT code, 2 runs (96 atoms): 52 to 528 s each on 8 vCPUs (AMD EPYC 9755, Intel Xeon).", "PBEsol single points in our DFT code, with a search for lower electronic states (96 atoms): 226 s on 8 vCPUs (Intel Xeon).", "the phases, bands and saddle relaxed again in LDA, in our DFT code, with steps from PET-MAD, 2 runs (96 atoms): 78 to 3,663 s each on 8 vCPUs (AMD EPYC, Intel Xeon).", "tighter LDA relaxations of the phases in our DFT code, 2 runs (96 atoms): 39 to 273 s each on 8 vCPUs (AMD EPYC).", "LDA single points in our DFT code, with a search for lower electronic states (96 atoms): 215 s on 8 vCPUs (AMD EPYC 9755).", "HSE06 single points in our DFT code, with a search for lower electronic states (96 atoms): 3,123 s on 16 vCPUs (AMD EPYC).", "HSE06 single points in our DFT code, with a search for lower electronic states (96 atoms): 77 s on one H100."]}